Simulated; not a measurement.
{"formula": "ZnWO4", "space_group": "P2/c", "property": "the elastic constants, and the bulk, shear and Young's moduli, in HSE06", "method": {"name": "small strains in HSE06, starting from the crystal as relaxed in HSE06", "program": "dft", "run_in": "HSE06", "as_run": ["The DFT code strained the relaxed crystal in HSE06. Its stresses are corrected for a coarse k-mesh by runs of r²SCAN."], "by_quantity": ["bulk modulus: HSE06, Hill's mean"], "in_general": "The crystal is relaxed in HSE06, with D3 dispersion if its ground state is in HSE06+D3 or has layers, chains or molecules, and strained slightly along each independent direction, in its magnetic order. Each cell's atoms are relaxed on a coarse k-mesh, and r²SCAN's change of stress on a fine one corrects for that, except in magnetic, correlated or nearly gapless insulators. The moduli are Hill's means at 0 K. The DFT code relaxes the crystal and each strained cell's atoms, and gives the stresses. Our own scripts combine them and fit the constants."}, "notes": ["The DFT code strained the relaxed crystal in HSE06. Its stresses are corrected for a coarse k-mesh by runs of r²SCAN."], "caution": "Some of these results are doubtful; see the notes after them.", "structure": {"cell": {"a": 4.697, "b": 5.751, "c": 4.908, "beta": 90.83}, "sites": [["Zn", "2e", 0, 0.1835, 0.25], ["W", "2f", 0.5, 0.6819, 0.25], ["O", "4g", 0.2456, 0.1272, 0.5979], ["O", "4g", 0.2858, 0.3947, 0.0621]], "relaxed_in": "HSE06", "starting_structure": "a measured one from the Crystallography Open Database"}, "values": {"bulk_modulus_in_HSE06_in_GPa": 147, "shear_modulus_in_HSE06_in_GPa": 48, "Young's_modulus_in_HSE06_in_GPa": 130}, "notes_on_the_results": {"notes": ["Elastic constants in GPa (atoms relaxed under strains of about 1%, x along a and y in the plane of a and b): C₁₁ = 235, C₁₂ = 94.4, C₁₃ = 120, C₂₂ = 187, C₂₃ = 115, C₃₃ = 296, C₄₄ = 63.0, C₅₅ = 69.4, C₆₆ = 16.7, C₁₅ = 16.8, C₂₅ = 18.9, C₃₅ = 7.1, C₄₆ = 0.9.", "A polycrystal, by Hill's mean: bulk modulus 147 GPa, shear modulus 48.1 GPa, Young's modulus 130 GPa, Poisson's ratio 0.35. The crystal is so anisotropic that the mean is only a rough guide, since Reuss's and Voigt's bounds put the shear modulus between 40.5 and 55.7 GPa.", "Held at the hybrid's lattice and not its own, and with its atoms relaxed, r²SCAN gives a bulk modulus of 151 GPa and a shear modulus of 51.5 GPa."]}, "run_times": {"this_calculation": ["r²SCAN relaxation in a fixed cell for the elastic constants, 9 runs (12 atoms, 150 k-points): from 19 s (7 steps) to 2.7 min (8 steps) on 16 vCPUs, summing to 7.9 min.", "HSE06 relaxation in a fixed cell for the elastic constants, 8 runs (12 atoms, 36 k-points): from 52 s (4 steps) to 5.3 min (7 steps) on 16 vCPUs, summing to 21 min.", "r²SCAN single point for the elastic constants, 16 runs (12 atoms): from 7 s (36 k-points) to 33 s (150 k-points) on 4 vCPUs (Intel Xeon), summing to 3.9 min.", "Together these used 7.8 vCPU-hours."]}}